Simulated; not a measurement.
{"material": "TaC on Ga₂AsSb(001)", "family": "semiconductors under one contact", "design": {"semiconductor": "Ga2AsSb", "face": "(001)", "contact": "TaC"}, "name": "TaC on Ga₂AsSb(001)", "semiconductor": "Ga2AsSb", "semiconductor_face": "(001)", "contact": "TaC", "contact_structure": "rock salt", "contact_space_group": "Fm-3m", "spin": "none, so any magnetic order is left out", "terminating_element": null, "segregated_element": null, "method": "Periodic cells of alternating semiconductor and contact, each with two interfaces and its own orientation of the contact, which takes the strain. The learned potential PET-MAD chose each cell's endings and arrangement. Our DFT code then relaxed all but the semiconductor's middle in r²SCAN (PAW, 480 eV). A barrier joins r²SCAN's Fermi level to the bulk's HSE06 band edges through the electrostatic potential in that middle, with spin–orbit coupling in the valence edge. It and the interface energy are means of the cell's two interfaces. The interface energy is against the bulk semiconductor and the strained contact, whose strain energy is the learned potential's, at the chemical potentials given, which are in the middle of any range that is left free, and against the pure element for any added atoms. That with no reservoir has each cell at the potentials that favour it least, of those that the two crystals allow with the difference between the two mixed elements held as given. A relaxation has settled once its forces are under 0.12 eV/Å and the next step promises under 0.03 eV, or once they are under 0.35 eV/Å and two steps have gained under 0.03 eV.", "check_against_measurements": {"summary": "The calculated electron barriers were compared with 84 published values, for cleanly laid metals and a few silicides on 16 semiconductors, and their difference between two semiconductors under one contact was 0.42 eV off (root mean square), or 0.38 eV without two partly finished cases. Diamond, SiC, GaN and ZnO were then set aside, as their barriers had been 0.6 to 1.2 eV off in separate checks of changing the contact, and on the other eleven it was 0.30 eV off, against 0.58 eV for predicting none, with barriers that were 0.16 eV too low on average, and nearly 0.4 eV on ZnS, ZnTe and CdTe. The difference between two contacts on one III–V crystal was worse than predicting none, and so was that between two nitrides or other such compounds on Si or Ge. On Ge, counting a later comparison, six of the seven contacts that were calculated under 0.35 eV measure 0.49 to 0.60. The ordered alloys, InAs, GaSb, AlSb, AlP, BP, BAs, BeTe, CdSe, the polar faces of CdS, compound contacts on any of these but Si and Ge, hole barriers, interface energies and the effect of changing the face are unchecked.", "properties": {"electron barrier": {"bar": "missed, with an error in a change of 0.42 eV, against a bar of 0.40 and 1.50 for predicting no change, once two partly finished cases are counted", "least_change_taken_as_resolved": "0.45 eV"}}, "failed": {"a barrier's change between two contacts on one III–V crystal": "an error in a change of 0.22 eV, against a bar of 0.40 and 0.17 for predicting no change", "a barrier's change between two nitrides or other such compounds on Si or Ge": "an error in a change of 0.36 eV, against a bar of 0.40 and 0.26 for predicting no change"}}, "notes": ["arsenic's chemical potential is against its layers as r²SCAN relaxed them, which lie much further apart than in grey arsenic", "every interface is clean and at 0 K; the search lets the outer 3 to 4 Å of each crystal mix, which for a reactive metal can take up most or all of the contact, as that may be only 11 Å thick", "the search is short and can miss the lowest arrangement, and the barriers have no image lowering or band bending", "the k-mesh is shifted to leave out the zone's centre, so states at a band's very edge aren't sampled; a negative barrier means that the Fermi level lies in the band, and its size is rough", "VASP supplied the band edges' small steps from the k-mesh to the true extrema, and the spin–orbit shift", "the two mixed elements' chemical potentials differ as the energies of formation of GaAs and GaSb do, or as nearly as the contact allows", "Ga₂AsSb is an ordered crystal, which stands for the alloy with equal parts", "a parent compound's calculated gap is 0.2 to 0.4 eV too narrow, so this crystal's is probably narrower than the real alloy's"], "caution": "Some of these results are doubtful; see the notes after them.", "electron_barrier_eV": 0.05, "hole_barrier_eV": 0.36, "hse06_band_gap_eV": 0.41, "interface_energy_J_per_m2": 1.36, "interface_energy_with_no_reservoir_J_per_m2": 1.94, "values_are": "means over the cells", "cells_without_a_result": 0, "barrier_standard_error_eV": 0.13, "barrier_standard_error_is": "from these cells' scatter", "chemical_potentials_against_the_elements_eV": {"Ga": -0.2, "As": -0.63, "Sb": -0.2, "Ta": -0.74, "C": -0.74}, "cells": [{"contact_face": "(111)", "contact_strains_percent": [4.1, -2.8], "area_angstrom2": 104.6, "formula": "C60As30Ga51Sb24Ta72", "electron_barrier_eV": -0.08, "hole_barrier_eV": 0.49, "interface_energy_J_per_m2": 1.28, "rough_electron_barriers_at_the_semiconductors_upper_and_lower_faces_from_the_field_in_its_middle_eV": [-0.01, -0.15], "depth_of_the_deepest_atom_whose_bonding_differs_from_the_bulks_angstrom": 4.3, "k_mesh": [4, 2, 1], "largest_force_eV_per_angstrom": 0.078, "relaxation_settled": true, "thickest_mixed_layer_angstrom": 0.0, "contact_atoms": 132, "contact_atoms_over_3.6_angstrom_from_the_semiconductors": 96, "structure_from_the_learned_potential": {"lattice_angstrom": [[4.176, 8.351, 0.0], [-8.351, 8.351, 0.0], [2.922, 3.371, 39.984]], "species": ["Ta", "Ta", "Ta", "Ta", "Ta", "Ta", "Ta", "Ta", "Ta", "Ta", "Ta", "Ta", "C", "C", "C", "C", "C", "C", "C", "C", "C", "C", "C", "C", "Ta", "Ta", "Ta", "Ta", "Ta", "Ta", "Ta", "Ta", "Ta", "Ta", "Ta", "Ta", "As", "As", "As", "As", "As", "Ga", "As", "Ga", "Ga", "Ga", "Ga", "Ga", "Ga", "Sb", "Sb", "Sb", "Sb", "Sb", "Sb", "Ga", "Ga", "Ga", "Ga", "Ga", "Ga", "As", "As", "As", "As", "As", "As", "Ga", "Ga", "Ga", "Ga", "Ga", "Ga", "Sb", "Sb", "Sb", "Sb", "Sb", "Sb", "Ga", "Ga", "Ga", "Ga", "Ga", "Ga", "As", "As", "As", "As", "As", "As", "Ga", "Ga", "Ga", "Ga", "Ga", "Ga", "Sb", "Sb", "Sb", "Sb", "Sb", "Sb", "Ga", "Ga", "Ga", "Ga", "Ga", "Ga", "As", "As", "As", "As", "As", "As", "Ga", "Ga", "Ga", "Ga", "Ga", "Ga", "Sb", "Sb", "Sb", "Sb", "Sb", "Sb", "Ga", "Ga", "Ga", "Ga", "Ga", "Ga", "Ga", "Ga", "As", "As", "As", "As", "As", "As", "Ta", "Ta", "Ta", "Ta", "Ta", "Ta", "Ta", "Ta", "Ta", "Ta", "Ta", "Ta", "C", "C", "C", "C", "C", "C", "C", "C", "C", "C", "C", "C", "Ta", "Ta", "Ta", "Ta", "Ta", "Ta", "Ta", "Ta", "Ta", "Ta", "Ta", "Ta", "C", "C", "C", "C", "C", "C", "C", "C", "C", "C", "C", "C", "Ta", "Ta", "Ta", "Ta", "Ta", "Ta", "Ta", "Ta", "Ta", "Ta", "Ta", "Ta", "C", "C", "C", "C", "C", "C", "C", "C", "C", "C", "C", "C", "Ta", "Ta", "Ta", "Ta", "Ta", "Ta", "Ta", "Ta", "Ta", "Ta", "Ta", "Ta", "C", "C", "C", "C", "C", "C", "C", "C", "C", "C", "C", "C"], "cartesian_positions_angstrom": [[-0.348, 0.522, -17.511], [2.437, 6.079, -17.508], [1.04, 3.299, -17.491], [-5.586, 8.897, -17.481], [-0.732, 6.125, -17.489], [-2.14, 3.324, -17.465], [0.669, 8.894, -17.467], [-2.8, 14.432, -17.462], [-2.447, 8.89, -17.449], [-3.862, 6.097, -17.446], [-1.065, 11.655, -17.428], [-4.188, 11.651, -17.422], [-0.586, 4.271, -16.227], [-4.397, 15.335, -16.22], [0.833, 7.026, -16.225], [-5.787, 12.584, -16.203], [2.187, 9.824, -16.201], [-7.174, 9.81, -16.19], [-2.324, 7.059, -16.172], [-5.513, 7.062, -16.16], [-4.1, 9.828, -16.132], [-0.906, 9.804, -16.131], [-3.72, 4.232, -16.125], [-2.693, 12.609, -16.114], [-0.477, 2.431, -15.118], [2.361, 7.974, -15.118], [0.967, 5.185, -15.105], [-3.953, 7.986, -15.031], [-2.17, 5.212, -15.032], [-7.122, 7.999, -15.001], [-1.147, 13.55, -14.986], [-2.503, 10.717, -14.982], [-0.751, 7.956, -14.985], [-4.335, 13.559, -14.942], [-5.721, 10.781, -14.911], [0.622, 10.757, -14.899], [-1.779, 3.544, -13.084], [-2.347, 8.693, -13.021], [-1.094, 11.792, -13.013], [1.022, 8.448, -12.951], [-5.602, 8.71, -12.894], [-3.771, 6.222, -12.868], [-6.136, 12.712, -12.866], [-0.348, 5.997, -12.832], [0.67, 1.87, -12.811], [3.184, 6.817, -12.777], [-2.442, 14.505, -12.76], [-3.934, 11.099, -12.736], [1.51, 10.333, -11.435], [-3.909, 14.661, -10.452], [-0.21, 1.965, -10.305], [-3.566, 6.195, -10.204], [-0.684, 6.249, -10.193], [-3.552, 10.511, -10.183], [-0.595, 10.478, -9.952], [-4.068, 8.345, -8.714], [-0.083, 4.119, -8.764], [-4.145, 12.607, -8.749], [-4.049, 16.643, -8.747], [-0.09, 8.326, -8.574], [-0.02, 12.558, -8.523], [-2.128, 12.668, -7.236], [-6.185, 8.392, -7.35], [-6.286, 12.548, -7.428], [2.125, 8.274, -7.386], [-2.078, 4.098, -7.237], [-2.111, 8.337, -7.164], [-2.093, 10.511, -5.878], [-6.258, 6.362, -5.876], [-6.254, 10.486, -5.952], [2.082, 6.235, -5.942], [2.089, 10.344, -5.907], [-2.093, 6.208, -5.863], [0.0, 10.439, -4.326], [-4.176, 6.264, -4.326], [-4.176, 10.439, -4.326], [-4.176, 14.615, -4.326], [0.0, 2.088, -4.326], [0.0, 6.264, -4.326], [-4.176, 4.176, -2.748], [-4.176, 8.351, -2.748], [-4.176, 12.527, -2.748], [0.0, 0.0, -2.748], [0.0, 4.176, -2.748], [0.0, 8.351, -2.748], [-2.088, 12.527, -1.374], [-6.264, 8.351, -1.374], [-6.264, 12.527, -1.374], [2.088, 8.351, -1.374], [-2.088, 4.176, -1.374], [-2.088, 8.351, -1.374], [-2.088, 10.439, 0.0], [-6.264, 6.264, 0.0], [-6.264, 10.439, 0.0], [2.088, 6.264, 0.0], [2.088, 10.439, 0.0], [-2.088, 6.264, 0.0], [0.0, 10.439, 1.579], [-4.176, 6.264, 1.579], [-4.176, 10.439, 1.579], [-4.176, 14.615, 1.579], [0.0, 2.088, 1.579], [0.0, 6.264, 1.579], [-4.176, 4.176, 3.158], [-4.176, 8.351, 3.158], [-4.176, 12.527, 3.158], [0.0, 0.0, 3.158], [0.0, 4.176, 3.158], [0.0, 8.351, 3.158], [-2.088, 12.527, 4.531], [-6.264, 8.351, 4.531], [-6.264, 12.527, 4.531], [2.088, 8.351, 4.531], [-2.088, 4.176, 4.531], [-2.088, 8.351, 4.531], [-1.993, 10.459, 5.915], [-6.295, 6.266, 5.944], [-6.467, 10.441, 5.771], [2.096, 6.292, 5.895], [2.143, 10.423, 6.008], [-2.063, 6.264, 5.959], [-4.274, 10.431, 7.113], [0.058, 1.557, 7.496], [-4.194, 5.935, 7.535], [-4.233, 14.767, 7.59], [0.106, 6.315, 7.574], [-0.028, 10.486, 7.709], [0.35, 3.884, 8.499], [-4.478, 8.331, 8.506], [-4.317, 12.433, 8.681], [-0.426, 9.064, 9.964], [-4.488, 15.398, 10.174], [0.1, 11.721, 10.194], [-4.148, 5.957, 10.201], [0.605, 6.647, 10.217], [2.193, 9.237, 10.33], [-6.124, 12.028, 10.325], [-2.833, 8.544, 10.328], [-6.151, 8.487, 10.362], [-2.681, 12.1, 10.414], [-1.069, 3.884, 10.462], [-1.08, 7.539, 12.279], [-4.488, 13.072, 12.291], [0.686, 4.742, 12.303], [-5.938, 10.291, 12.314], [-2.758, 10.266, 12.324], [-4.222, 7.53, 12.351], [-2.509, 4.714, 12.353], [2.147, 7.484, 12.365], [-1.326, 13.05, 12.367], [-0.745, 1.97, 12.375], [0.382, 10.212, 12.394], [-7.286, 7.495, 12.449], [-4.374, 11.229, 13.456], [-0.936, 5.673, 13.471], [2.249, 5.629, 13.49], [0.85, 2.889, 13.487], [-2.966, 13.977, 13.513], [0.487, 8.382, 13.513], [-1.245, 11.212, 13.512], [-2.296, 2.884, 13.531], [3.629, 8.438, 13.544], [-2.643, 8.422, 13.538], [-4.047, 5.689, 13.575], [-5.774, 8.453, 13.596], [0.623, 6.561, 14.78], [-5.974, 12.16, 14.782], [-4.241, 9.396, 14.795], [-7.379, 9.395, 14.798], [-0.752, 3.826, 14.79], [-2.507, 6.592, 14.796], [-2.86, 12.152, 14.805], [-1.12, 9.36, 14.806], [0.277, 12.146, 14.819], [2.022, 9.351, 14.822], [-5.65, 6.577, 14.833], [-4.605, 14.911, 14.831], [-0.629, 1.975, 16.09], [-7.246, 7.54, 16.104], [-1.321, 13.089, 16.106], [0.422, 10.308, 16.096], [2.155, 7.521, 16.092], [-4.443, 13.087, 16.1], [-2.699, 10.313, 16.098], [-0.959, 7.525, 16.088], [0.781, 4.74, 16.089], [-5.834, 10.323, 16.094], [-4.101, 7.539, 16.101], [-2.357, 4.748, 16.092], [0.571, 8.474, 17.398], [2.309, 5.689, 17.394], [-4.292, 11.256, 17.397], [-2.556, 8.474, 17.402], [-0.818, 5.692, 17.39], [0.92, 2.908, 17.392], [-5.696, 8.478, 17.402], [-3.954, 5.687, 17.407], [-2.215, 2.91, 17.4], [3.698, 8.476, 17.401], [-2.911, 14.04, 17.404], [-1.169, 11.256, 17.404], [2.105, 9.42, 18.664], [-4.508, 14.989, 18.661], [-2.756, 12.198, 18.67], [-1.02, 9.414, 18.667], [0.716, 6.632, 18.661], [-5.893, 12.201, 18.66], [-4.145, 9.411, 18.662], [-2.411, 6.632, 18.656], [-0.676, 3.854, 18.658], [-7.29, 9.421, 18.658], [-5.541, 6.633, 18.661], [0.37, 12.201, 18.664], [-0.877, 7.576, 19.927], [0.866, 4.793, 19.925], [-5.736, 10.359, 19.907], [-3.998, 7.572, 19.936], [-2.269, 4.8, 19.926], [-0.524, 2.015, 19.919], [-7.131, 7.576, 19.912], [-1.213, 13.147, 19.934], [0.514, 10.364, 19.925], [2.254, 7.577, 19.926], [-4.349, 13.147, 19.913], [-2.61, 10.358, 19.937], [0.648, 8.529, 21.232], [2.398, 5.742, 21.226], [-4.198, 11.298, 21.22], [-2.462, 8.508, 21.244], [-0.742, 5.744, 21.231], [1.015, 2.952, 21.217], [-5.586, 8.504, 21.22], [-3.856, 5.742, 21.245], [-2.128, 2.97, 21.221], [3.793, 8.522, 21.215], [-2.803, 14.093, 21.22], [-1.069, 11.304, 21.243]]}, "structure_relaxed_in_r2scan": {"lattice_angstrom": [[4.176, 8.351, 0.0], [-8.351, 8.351, 0.0], [2.801, 3.296, 40.013]], "species": ["Ta", "Ta", "Ta", "Ta", "Ta", "Ta", "Ta", "Ta", "Ta", "Ta", "Ta", "Ta", "C", "C", "C", "C", "C", "C", "C", "C", "C", "C", "C", "C", "Ta", "Ta", "Ta", "Ta", "Ta", "Ta", "Ta", "Ta", "Ta", "Ta", "Ta", "Ta", "As", "As", "As", "As", "As", "Ga", "As", "Ga", "Ga", "Ga", "Ga", "Ga", "Ga", "Sb", "Sb", "Sb", "Sb", "Sb", "Sb", "Ga", "Ga", "Ga", "Ga", "Ga", "Ga", "As", "As", "As", "As", "As", "As", "Ga", "Ga", "Ga", "Ga", "Ga", "Ga", "Sb", "Sb", "Sb", "Sb", "Sb", "Sb", "Ga", "Ga", "Ga", "Ga", "Ga", "Ga", "As", "As", "As", "As", "As", "As", "Ga", "Ga", "Ga", "Ga", "Ga", "Ga", "Sb", "Sb", "Sb", "Sb", "Sb", "Sb", "Ga", "Ga", "Ga", "Ga", "Ga", "Ga", "As", "As", "As", "As", "As", "As", "Ga", "Ga", "Ga", "Ga", "Ga", "Ga", "Sb", "Sb", "Sb", "Sb", "Sb", "Sb", "Ga", "Ga", "Ga", "Ga", "Ga", "Ga", "Ga", "Ga", "As", "As", "As", "As", "As", "As", "Ta", "Ta", "Ta", "Ta", "Ta", "Ta", "Ta", "Ta", "Ta", "Ta", "Ta", "Ta", "C", "C", "C", "C", "C", "C", "C", "C", "C", "C", "C", "C", "Ta", "Ta", "Ta", "Ta", "Ta", "Ta", "Ta", "Ta", "Ta", "Ta", "Ta", "Ta", "C", "C", "C", "C", "C", "C", "C", "C", "C", "C", "C", "C", "Ta", "Ta", "Ta", "Ta", "Ta", "Ta", "Ta", "Ta", "Ta", "Ta", "Ta", "Ta", "C", "C", "C", "C", "C", "C", "C", "C", "C", "C", "C", "C", "Ta", "Ta", "Ta", "Ta", "Ta", "Ta", "Ta", "Ta", "Ta", "Ta", "Ta", "Ta", "C", "C", "C", "C", "C", "C", "C", "C", "C", "C", "C", "C"], "cartesian_positions_angstrom": [[-0.35, 0.568, -17.459], [2.463, 6.134, -17.452], [1.045, 3.349, -17.424], [-5.562, 8.926, -17.457], [-0.675, 6.152, -17.447], [-2.076, 3.359, -17.448], [0.706, 8.925, -17.421], [-2.779, 14.487, -17.43], [-2.428, 8.912, -17.418], [-3.843, 6.148, -17.39], [-1.038, 11.705, -17.418], [-4.156, 11.693, -17.396], [-0.541, 4.315, -16.205], [-4.364, 15.388, -16.162], [0.867, 7.068, -16.17], [-5.759, 12.633, -16.177], [2.229, 9.856, -16.164], [-7.149, 9.859, -16.165], [-2.274, 7.076, -16.133], [-5.464, 7.101, -16.134], [-4.065, 9.87, -16.121], [-0.902, 9.845, -16.151], [-3.693, 4.302, -16.148], [-2.674, 12.645, -16.124], [-0.464, 2.468, -15.047], [2.393, 8.007, -15.054], [0.982, 5.223, -15.043], [-3.908, 8.035, -14.981], [-2.128, 5.191, -14.992], [-7.055, 8.056, -14.998], [-1.17, 13.582, -14.966], [-2.47, 10.762, -14.947], [-0.754, 8.012, -14.972], [-4.296, 13.587, -14.914], [-5.682, 10.819, -14.905], [0.603, 10.859, -14.983], [-1.895, 3.444, -13.056], [-2.294, 8.674, -12.974], [-0.966, 11.753, -12.989], [1.155, 8.209, -12.75], [-5.605, 8.726, -12.832], [-3.839, 6.163, -12.86], [-6.161, 12.63, -12.832], [-0.414, 6.118, -12.812], [0.63, 1.696, -12.807], [3.125, 6.638, -12.684], [-2.474, 14.585, -12.789], [-3.94, 11.123, -12.725], [1.708, 10.154, -11.305], [-3.833, 14.664, -10.408], [-0.025, 1.983, -10.24], [-3.593, 6.183, -10.192], [-0.728, 6.237, -10.176], [-3.599, 10.517, -10.171], [-0.581, 10.457, -10.066], [-4.086, 8.343, -8.71], [-0.077, 4.141, -8.712], [-4.164, 12.609, -8.735], [-4.055, 16.629, -8.685], [-0.114, 8.351, -8.593], [-0.032, 12.498, -8.553], [-2.13, 12.648, -7.236], [-6.186, 8.376, -7.308], [-6.287, 12.561, -7.378], [2.107, 8.27, -7.369], [-2.098, 4.079, -7.234], [-2.124, 8.323, -7.16], [-2.094, 10.498, -5.893], [-6.257, 6.338, -5.874], [-6.253, 10.481, -5.944], [2.083, 6.245, -5.927], [2.086, 10.328, -5.909], [-2.096, 6.194, -5.873], [0.0, 10.439, -4.326], [-4.176, 6.264, -4.326], [-4.176, 10.439, -4.326], [-4.176, 14.615, -4.326], [0.0, 2.088, -4.326], [0.0, 6.264, -4.326], [-4.176, 4.176, -2.748], [-4.176, 8.351, -2.748], [-4.176, 12.527, -2.748], [0.0, 0.0, -2.748], [0.0, 4.176, -2.748], [0.0, 8.351, -2.748], [-2.088, 12.527, -1.374], [-6.264, 8.351, -1.374], [-6.264, 12.527, -1.374], [2.088, 8.351, -1.374], [-2.088, 4.176, -1.374], [-2.088, 8.351, -1.374], [-2.088, 10.439, 0.0], [-6.264, 6.264, 0.0], [-6.264, 10.439, 0.0], [2.088, 6.264, 0.0], [2.088, 10.439, 0.0], [-2.088, 6.264, 0.0], [0.0, 10.439, 1.579], [-4.176, 6.264, 1.579], [-4.176, 10.439, 1.579], [-4.176, 14.615, 1.579], [0.0, 2.088, 1.579], [0.0, 6.264, 1.579], [-4.176, 4.176, 3.158], [-4.176, 8.351, 3.158], [-4.176, 12.527, 3.158], [0.0, 0.0, 3.158], [0.0, 4.176, 3.158], [0.0, 8.351, 3.158], [-2.088, 12.527, 4.531], [-6.264, 8.351, 4.531], [-6.264, 12.527, 4.531], [2.088, 8.351, 4.531], [-2.088, 4.176, 4.531], [-2.088, 8.351, 4.531], [-1.977, 10.456, 5.904], [-6.284, 6.257, 5.953], [-6.471, 10.439, 5.771], [2.111, 6.288, 5.911], [2.137, 10.426, 5.996], [-2.055, 6.258, 5.974], [-4.269, 10.441, 7.097], [0.039, 1.472, 7.472], [-4.175, 5.977, 7.55], [-4.204, 14.792, 7.601], [0.11, 6.238, 7.594], [-0.024, 10.434, 7.704], [0.393, 3.79, 8.498], [-4.483, 8.367, 8.542], [-4.313, 12.449, 8.666], [-0.391, 9.071, 10.019], [-4.548, 15.303, 10.21], [-0.016, 11.707, 10.154], [-4.033, 5.927, 10.234], [0.546, 6.61, 10.244], [2.331, 9.214, 10.287], [-6.125, 12.022, 10.313], [-2.789, 8.573, 10.312], [-6.115, 8.504, 10.381], [-2.678, 12.134, 10.406], [-1.071, 3.833, 10.461], [-1.049, 7.561, 12.328], [-4.462, 13.078, 12.306], [0.706, 4.738, 12.315], [-5.921, 10.333, 12.328], [-2.733, 10.316, 12.342], [-4.199, 7.557, 12.313], [-2.438, 4.735, 12.392], [2.157, 7.532, 12.408], [-1.322, 13.078, 12.394], [-0.733, 1.984, 12.405], [0.42, 10.233, 12.385], [-7.253, 7.506, 12.436], [-4.361, 11.226, 13.487], [-0.913, 5.702, 13.516], [2.257, 5.669, 13.502], [0.86, 2.893, 13.516], [-2.961, 14.014, 13.523], [0.497, 8.423, 13.543], [-1.216, 11.233, 13.531], [-2.277, 2.902, 13.555], [3.664, 8.437, 13.563], [-2.633, 8.456, 13.547], [-4.02, 5.691, 13.568], [-5.765, 8.467, 13.594], [0.623, 6.605, 14.807], [-5.962, 12.178, 14.777], [-4.237, 9.412, 14.786], [-7.384, 9.402, 14.82], [-0.742, 3.843, 14.803], [-2.521, 6.623, 14.827], [-2.846, 12.189, 14.794], [-1.086, 9.398, 14.803], [0.307, 12.157, 14.823], [2.043, 9.393, 14.832], [-5.622, 6.581, 14.835], [-4.576, 14.938, 14.832], [-0.631, 1.989, 16.13], [-7.236, 7.546, 16.126], [-1.324, 13.104, 16.127], [0.422, 10.322, 16.129], [2.156, 7.541, 16.12], [-4.449, 13.098, 16.116], [-2.708, 10.33, 16.113], [-0.969, 7.544, 16.115], [0.776, 4.757, 16.107], [-5.839, 10.338, 16.116], [-4.102, 7.557, 16.115], [-2.358, 4.762, 16.126], [0.541, 8.479, 17.459], [2.291, 5.702, 17.431], [-4.319, 11.259, 17.453], [-2.571, 8.476, 17.434], [-0.834, 5.692, 17.441], [0.903, 2.912, 17.44], [-5.702, 8.46, 17.427], [-3.975, 5.698, 17.451], [-2.232, 2.898, 17.456], [3.678, 8.476, 17.453], [-2.94, 14.048, 17.456], [-1.193, 11.264, 17.452], [2.068, 9.421, 18.704], [-4.534, 14.977, 18.696], [-2.799, 12.2, 18.698], [-1.06, 9.418, 18.697], [0.678, 6.628, 18.699], [-5.937, 12.2, 18.692], [-4.19, 9.414, 18.693], [-2.452, 6.63, 18.698], [-0.715, 3.855, 18.698], [-7.317, 9.412, 18.695], [-5.58, 6.633, 18.703], [0.336, 12.197, 18.698], [-0.938, 7.576, 19.949], [0.812, 4.792, 19.94], [-5.796, 10.351, 19.952], [-4.062, 7.584, 19.952], [-2.335, 4.797, 19.959], [-0.582, 2.014, 19.956], [-7.195, 7.568, 19.957], [-1.273, 13.138, 19.944], [0.459, 10.347, 19.964], [2.207, 7.572, 19.926], [-4.415, 13.13, 19.945], [-2.653, 10.353, 19.947], [0.588, 8.505, 21.276], [2.334, 5.723, 21.261], [-4.277, 11.278, 21.278], [-2.538, 8.498, 21.288], [-0.807, 5.724, 21.273], [0.939, 2.939, 21.259], [-5.667, 8.488, 21.274], [-3.932, 5.719, 21.284], [-2.198, 2.943, 21.274], [3.726, 8.496, 21.26], [-2.882, 14.07, 21.28], [-1.148, 11.29, 21.282]]}}, {"contact_face": "(100)", "contact_strains_percent": [-1.4, -1.4], "area_angstrom2": 87.2, "formula": "C49As20Ga35Sb20Ta54", "electron_barrier_eV": 0.18, "hole_barrier_eV": 0.23, "interface_energy_J_per_m2": 1.43, "k_mesh": [4, 4, 1], "largest_force_eV_per_angstrom": 0.322, "relaxation_settled": false, "thickest_mixed_layer_angstrom": 0.0, "contact_atoms": 103, "contact_atoms_over_3.6_angstrom_from_the_semiconductors": 72, "structure_from_the_learned_potential": {"lattice_angstrom": [[4.176, 8.351, 0.0], [-8.351, 4.176, 0.0], [-3.112, 1.936, 36.497]], "species": ["C", "C", "C", "C", "C", "C", "C", "C", "C", "Ta", "Ta", "Ta", "Ta", "Ta", "Ta", "Ta", "Ta", "Ta", "Ta", "Ta", "Ta", "Ta", "Ta", "Ta", "C", "Ta", "Ta", "Ta", "C", "C", "C", "C", "C", "C", "Sb", "Sb", "Sb", "Sb", "Sb", "Ga", "Ga", "Ga", "Ga", "Ga", "As", "As", "As", "As", "As", "Ga", "Ga", "Ga", "Ga", "Ga", "Sb", "Sb", "Sb", "Sb", "Sb", "Ga", "Ga", "Ga", "Ga", "Ga", "As", "As", "As", "As", "As", "Ga", "Ga", "Ga", "Ga", "Ga", "Sb", "Sb", "Sb", "Sb", "Sb", "Ga", "Ga", "Ga", "Ga", "Ga", "As", "As", "As", "As", "As", "Ga", "Ga", "Ga", "Ga", "Ga", "Sb", "Sb", "Sb", "Sb", "Sb", "Ga", "Ga", "Ga", "Ga", "Ga", "As", "As", "As", "As", "As", "C", "C", "C", "C", "C", "Ta", "Ta", "C", "Ta", "Ta", "Ta", "Ta", "Ta", "Ta", "Ta", "Ta", "Ta", "Ta", "Ta", "Ta", "Ta", "Ta", "Ta", "Ta", "C", "C", "C", "C", "C", "C", "C", "C", "C", "C", "C", "C", "C", "C", "C", "C", "C", "C", "Ta", "Ta", "Ta", "Ta", "Ta", "Ta", "Ta", "Ta", "Ta", "C", "C", "C", "C", "C", "C", "C", "C", "C", "Ta", "Ta", "Ta", "Ta", "Ta", "Ta", "Ta", "Ta", "Ta"], "cartesian_positions_angstrom": [[0.015, 6.96, -14.914], [-4.179, 5.576, -14.904], [-1.395, 4.183, -14.903], [-6.948, 6.949, -14.889], [2.78, 5.586, -14.886], [-2.772, 8.355, -14.89], [0.004, 0.008, -14.819], [1.387, 9.758, -14.828], [-5.553, 2.777, -14.817], [-2.08, 6.27, -15.028], [0.693, 4.862, -14.974], [-4.86, 7.674, -14.966], [-3.459, 10.452, -14.969], [-0.709, 2.089, -14.986], [-0.676, 9.071, -14.926], [-3.488, 3.468, -14.927], [2.104, 7.7, -14.895], [-6.269, 4.84, -14.887], [-1.423, 4.269, -12.823], [-2.741, 8.266, -12.813], [2.722, 5.566, -12.791], [-6.888, 6.973, -12.792], [0.047, 6.968, -12.766], [-4.214, 5.569, -12.759], [-2.082, 6.267, -12.778], [0.004, 0.006, -12.716], [1.355, 9.743, -12.635], [-5.522, 2.796, -12.63], [0.723, 4.858, -12.671], [-4.892, 7.68, -12.663], [-3.468, 3.527, -12.636], [-0.695, 9.01, -12.634], [2.093, 7.677, -12.571], [-6.26, 4.863, -12.564], [-3.648, 10.335, -10.708], [-0.518, 2.198, -10.714], [0.008, 10.444, -10.135], [-0.638, 6.319, -10.011], [-3.53, 6.224, -10.006], [-8.347, 4.178, -8.972], [-0.102, 4.102, -8.68], [-4.072, 8.435, -8.673], [-0.128, 8.395, -8.505], [-4.046, 4.144, -8.509], [-6.281, 4.236, -7.401], [2.086, 4.179, -7.425], [2.109, 8.299, -7.403], [-2.033, 4.094, -7.124], [-2.141, 8.442, -7.121], [-2.1, 10.568, -5.885], [-6.263, 6.283, -5.96], [2.087, 6.253, -5.961], [-2.075, 1.97, -5.886], [-2.088, 6.268, -5.859], [-4.176, 2.088, -4.326], [-4.176, 6.264, -4.326], [-4.176, 10.439, -4.326], [0.0, 2.088, -4.326], [0.0, 6.264, -4.326], [-4.176, 4.176, -2.748], [-4.176, 8.351, -2.748], [0.0, 0.0, -2.748], [0.0, 4.176, -2.748], [0.0, 8.351, -2.748], [-6.264, 4.176, -1.374], [2.088, 4.176, -1.374], [2.088, 8.351, -1.374], [-2.088, 4.176, -1.374], [-2.088, 8.351, -1.374], [-2.088, 10.439, 0.0], [-6.264, 6.264, 0.0], [2.088, 6.264, 0.0], [-2.088, 2.088, 0.0], [-2.088, 6.264, 0.0], [-4.176, 2.088, 1.579], [-4.176, 6.264, 1.579], [-4.176, 10.439, 1.579], [0.0, 2.088, 1.579], [0.0, 6.264, 1.579], [-4.176, 4.176, 3.158], [-4.176, 8.351, 3.158], [0.0, 0.0, 3.158], [0.0, 4.176, 3.158], [0.0, 8.351, 3.158], [-6.264, 4.176, 4.531], [2.088, 4.176, 4.531], [2.088, 8.351, 4.531], [-2.088, 4.176, 4.531], [-2.088, 8.351, 4.531], [-1.984, 10.433, 5.864], [-6.28, 6.268, 5.998], [2.094, 6.26, 5.852], [-2.033, 2.081, 5.954], [-2.303, 6.275, 5.872], [-0.145, 6.178, 7.253], [-4.089, 10.468, 7.339], [-4.122, 2.254, 7.588], [0.007, 2.034, 7.692], [-4.239, 6.219, 7.734], [0.427, 8.27, 8.573], [-0.156, 4.299, 9.044], [-4.309, 8.525, 9.032], [-3.938, 12.316, 9.18], [-4.006, 4.165, 9.534], [2.134, 7.614, 10.117], [1.872, 5.089, 10.203], [-1.65, 4.657, 11.059], [-6.1, 3.544, 10.997], [-3.109, 8.831, 11.176], [-3.138, 1.945, 12.533], [-0.322, 7.52, 12.565], [-4.504, 6.122, 12.567], [1.066, 3.298, 12.616], [-0.326, 0.575, 12.635], [-0.982, 9.575, 12.635], [-3.805, 4.051, 12.625], [2.507, 6.157, 12.732], [0.477, 5.461, 12.699], [-5.232, 8.171, 12.68], [-3.872, 11.035, 12.716], [-2.398, 6.747, 12.68], [1.738, 8.245, 12.71], [-1.017, 2.589, 12.74], [-6.582, 5.488, 12.748], [-3.14, 1.974, 14.854], [-0.338, 7.511, 14.857], [-4.468, 6.101, 14.844], [1.048, 3.368, 14.917], [-0.319, 0.531, 14.937], [-5.884, 3.319, 14.947], [-3.106, 8.921, 14.945], [-1.72, 4.726, 14.946], [2.476, 6.124, 14.956], [-1.027, 9.594, 14.763], [-3.808, 4.033, 14.778], [-2.412, 6.824, 14.786], [-5.196, 8.198, 14.808], [-3.795, 10.994, 14.823], [0.38, 5.437, 14.824], [-1.03, 2.628, 14.83], [-6.581, 5.431, 14.844], [1.755, 8.217, 14.873], [2.461, 6.122, 17.163], [-3.105, 8.907, 17.113], [-0.322, 7.513, 17.124], [1.065, 3.336, 17.135], [-4.497, 6.116, 17.11], [-1.716, 4.726, 17.128], [-0.325, 0.556, 17.166], [-5.891, 3.335, 17.133], [-3.105, 1.945, 17.136], [-6.584, 5.431, 17.052], [-3.804, 4.029, 17.037], [-1.022, 2.636, 17.045], [-3.805, 11.001, 17.049], [-1.0, 9.594, 17.022], [1.76, 8.215, 17.09], [-5.198, 8.196, 17.044], [-2.408, 6.818, 17.02], [0.375, 5.429, 17.054], [-5.195, 8.204, 19.268], [-2.411, 6.813, 19.285], [0.369, 5.423, 19.304], [-6.586, 5.422, 19.319], [-3.805, 4.028, 19.316], [-1.023, 2.636, 19.331], [-3.802, 10.988, 19.318], [-1.019, 9.6, 19.314], [1.762, 8.209, 19.346], [-5.896, 3.329, 19.4], [-3.11, 1.944, 19.442], [-0.315, 0.556, 19.414], [-3.099, 8.903, 19.364], [-0.332, 7.516, 19.407], [2.461, 6.12, 19.398], [-4.497, 6.117, 19.385], [-1.711, 4.723, 19.396], [1.061, 3.33, 19.378]]}, "structure_relaxed_in_r2scan": {"lattice_angstrom": [[4.176, 8.351, 0.0], [-8.351, 4.176, 0.0], [-2.612, 1.765, 36.497]], "species": ["C", "C", "C", "C", "C", "C", "C", "C", "C", "Ta", "Ta", "Ta", "Ta", "Ta", "Ta", "Ta", "Ta", "Ta", "Ta", "Ta", "Ta", "Ta", "Ta", "Ta", "C", "Ta", "Ta", "Ta", "C", "C", "C", "C", "C", "C", "Sb", "Sb", "Sb", "Sb", "Sb", "Ga", "Ga", "Ga", "Ga", "Ga", "As", "As", "As", "As", "As", "Ga", "Ga", "Ga", "Ga", "Ga", "Sb", "Sb", "Sb", "Sb", "Sb", "Ga", "Ga", "Ga", "Ga", "Ga", "As", "As", "As", "As", "As", "Ga", "Ga", "Ga", "Ga", "Ga", "Sb", "Sb", "Sb", "Sb", "Sb", "Ga", "Ga", "Ga", "Ga", "Ga", "As", "As", "As", "As", "As", "Ga", "Ga", "Ga", "Ga", "Ga", "Sb", "Sb", "Sb", "Sb", "Sb", "Ga", "Ga", "Ga", "Ga", "Ga", "As", "As", "As", "As", "As", "C", "C", "C", "C", "C", "Ta", "Ta", "C", "Ta", "Ta", "Ta", "Ta", "Ta", "Ta", "Ta", "Ta", "Ta", "Ta", "Ta", "Ta", "Ta", "Ta", "Ta", "Ta", "C", "C", "C", "C", "C", "C", "C", "C", "C", "C", "C", "C", "C", "C", "C", "C", "C", "C", "Ta", "Ta", "Ta", "Ta", "Ta", "Ta", "Ta", "Ta", "Ta", "C", "C", "C", "C", "C", "C", "C", "C", "C", "Ta", "Ta", "Ta", "Ta", "Ta", "Ta", "Ta", "Ta", "Ta"], "cartesian_positions_angstrom": [[0.01, 6.962, -14.945], [-4.201, 5.558, -14.937], [-1.418, 4.179, -14.918], [-6.945, 6.945, -14.9], [2.754, 5.569, -14.9], [-2.773, 8.328, -14.908], [-0.011, -0.004, -14.872], [1.37, 9.725, -14.885], [-5.554, 2.789, -14.875], [-2.087, 6.249, -14.992], [0.655, 4.836, -14.97], [-4.856, 7.689, -14.965], [-3.464, 10.419, -14.97], [-0.724, 2.104, -14.959], [-0.724, 9.061, -14.93], [-3.468, 3.462, -14.934], [2.12, 7.667, -14.92], [-6.307, 4.826, -14.922], [-1.438, 4.263, -12.818], [-2.752, 8.246, -12.815], [2.699, 5.542, -12.794], [-6.893, 6.968, -12.791], [0.03, 6.945, -12.766], [-4.222, 5.573, -12.765], [-2.094, 6.256, -12.793], [-0.007, -0.004, -12.781], [1.331, 9.719, -12.688], [-5.52, 2.792, -12.683], [0.703, 4.848, -12.664], [-4.893, 7.664, -12.668], [-3.477, 3.507, -12.669], [-0.71, 9.007, -12.668], [2.08, 7.66, -12.603], [-6.271, 4.859, -12.6], [-3.652, 10.363, -10.684], [-0.543, 2.155, -10.68], [-0.014, 10.444, -10.08], [-0.645, 6.341, -9.974], [-3.53, 6.186, -9.973], [-8.351, 4.172, -8.973], [-0.116, 4.097, -8.711], [-4.058, 8.43, -8.708], [-0.112, 8.402, -8.468], [-4.06, 4.126, -8.463], [-6.296, 4.241, -7.37], [2.088, 4.175, -7.443], [2.12, 8.287, -7.37], [-2.022, 4.087, -7.115], [-2.15, 8.444, -7.116], [-2.105, 10.571, -5.881], [-6.261, 6.299, -5.957], [2.086, 6.227, -5.958], [-2.07, 1.958, -5.881], [-2.088, 6.266, -5.866], [-4.176, 2.088, -4.326], [-4.176, 6.264, -4.326], [-4.176, 10.439, -4.326], [0.0, 2.088, -4.326], [0.0, 6.264, -4.326], [-4.176, 4.176, -2.748], [-4.176, 8.351, -2.748], [0.0, 0.0, -2.748], [0.0, 4.176, -2.748], [0.0, 8.351, -2.748], [-6.264, 4.176, -1.374], [2.088, 4.176, -1.374], [2.088, 8.351, -1.374], [-2.088, 4.176, -1.374], [-2.088, 8.351, -1.374], [-2.088, 10.439, 0.0], [-6.264, 6.264, 0.0], [2.088, 6.264, 0.0], [-2.088, 2.088, 0.0], [-2.088, 6.264, 0.0], [-4.176, 2.088, 1.579], [-4.176, 6.264, 1.579], [-4.176, 10.439, 1.579], [0.0, 2.088, 1.579], [0.0, 6.264, 1.579], [-4.176, 4.176, 3.158], [-4.176, 8.351, 3.158], [0.0, 0.0, 3.158], [0.0, 4.176, 3.158], [0.0, 8.351, 3.158], [-6.264, 4.176, 4.531], [2.088, 4.176, 4.531], [2.088, 8.351, 4.531], [-2.088, 4.176, 4.531], [-2.088, 8.351, 4.531], [-1.959, 10.438, 5.861], [-6.178, 6.264, 6.02], [2.115, 6.247, 5.862], [-2.093, 2.098, 5.915], [-2.335, 6.269, 5.904], [-0.144, 6.214, 7.228], [-4.066, 10.435, 7.325], [-4.13, 2.285, 7.592], [-0.011, 2.135, 7.504], [-4.188, 6.127, 7.857], [0.376, 8.3, 8.587], [-0.01, 4.306, 8.976], [-4.131, 8.504, 9.093], [-4.15, 12.483, 8.92], [-4.121, 3.965, 9.809], [2.133, 7.604, 10.047], [2.027, 5.102, 10.095], [-1.171, 4.503, 11.172], [-6.516, 3.944, 10.47], [-2.596, 8.757, 11.138], [-2.69, 1.748, 12.54], [0.172, 7.337, 12.634], [-4.042, 5.917, 12.541], [1.599, 3.127, 12.613], [0.114, 0.399, 12.646], [-0.461, 9.318, 12.717], [-3.262, 3.896, 12.68], [2.997, 5.988, 12.674], [0.974, 5.261, 12.691], [-4.698, 7.997, 12.721], [-3.403, 10.857, 12.648], [-1.938, 6.607, 12.722], [2.24, 8.06, 12.715], [-0.543, 2.414, 12.735], [-6.122, 5.335, 12.687], [-2.613, 1.802, 14.873], [0.137, 7.286, 14.886], [-3.995, 5.916, 14.858], [1.506, 3.174, 14.891], [0.191, 0.344, 14.888], [-5.432, 3.122, 14.86], [-2.619, 8.768, 14.906], [-1.212, 4.53, 14.912], [2.974, 5.941, 14.898], [-0.507, 9.398, 14.824], [-3.336, 3.851, 14.84], [-1.932, 6.633, 14.825], [-4.71, 8.007, 14.832], [-3.33, 10.817, 14.818], [0.881, 5.248, 14.855], [-0.532, 2.431, 14.847], [-6.092, 5.252, 14.851], [2.244, 8.029, 14.902], [2.942, 5.944, 17.127], [-2.617, 8.699, 17.089], [0.173, 7.338, 17.123], [1.573, 3.138, 17.11], [-4.022, 5.937, 17.107], [-1.239, 4.547, 17.103], [0.158, 0.374, 17.125], [-5.388, 3.159, 17.086], [-2.628, 1.747, 17.115], [-6.106, 5.222, 17.066], [-3.315, 3.845, 17.051], [-0.545, 2.487, 17.054], [-3.293, 10.796, 17.04], [-0.553, 9.423, 17.038], [2.269, 8.025, 17.095], [-4.692, 8.037, 17.044], [-1.93, 6.612, 17.049], [0.842, 5.228, 17.067], [-4.714, 8.02, 19.284], [-1.906, 6.646, 19.311], [0.846, 5.225, 19.315], [-6.113, 5.242, 19.317], [-3.318, 3.829, 19.336], [-0.519, 2.454, 19.322], [-3.299, 10.8, 19.306], [-0.541, 9.415, 19.322], [2.241, 8.036, 19.348], [-5.392, 3.166, 19.38], [-2.618, 1.762, 19.396], [0.146, 0.342, 19.385], [-2.631, 8.719, 19.337], [0.181, 7.326, 19.379], [2.946, 5.96, 19.379], [-3.996, 5.912, 19.375], [-1.251, 4.54, 19.365], [1.56, 3.153, 19.353]]}}], "notes_on_the_results": {"notes": ["in cell 2 the two interfaces together are rich in the semiconductor's anions, as the search could choose among a face's endings and add atoms; a real contact with fewer to draw on could have another barrier", "the relaxation of cell 2 stopped before it had settled, so those values aren't a fully relaxed interface's", "at electron barriers under 0.19 eV the Fermi level is inside r²SCAN's own conduction band, whose electrons may hold the barrier up", "the search could add or remove atoms at the chemical potentials given, as if from a reservoir, and the interface energy includes what that gained; had the two crystals been their only source, with pure elements left over or the alloy's proportions shifted, the same cells would give 1.94 J/m², or less if those elements reacted in turn", "along (001) this ordered alloy is a stack of pure planes, and the search tried only three of each face's four endings, so which parent compound's layer meets the contact, and a surplus of up to a plane, may come from that limit or from only a slight preference"]}, "run_times": ["structure search with the learned potential PET-MAD, 8 runs (102 to 237 atoms): 477 to 1,305 s each on 16 vCPUs (AMD EPYC, Intel Xeon).", "r²SCAN relaxation in our DFT code (237 atoms): 584 s on 60 vCPUs (AMD EPYC).", "r²SCAN single point in our DFT code (237 atoms): 547 s on 60 vCPUs (AMD EPYC).", "r²SCAN relaxation in our DFT code (178 atoms): 1,124 s on 16 vCPUs (Intel Xeon).", "r²SCAN single point in our DFT code (178 atoms): 195 s on 60 vCPUs (AMD EPYC)."]}